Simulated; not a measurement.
{"formula": "CrSb2", "space_group": "Pnnm", "property": "relaxed structure and ground state", "method": {"name": "PBEsol", "program": "dft", "in_general": "The crystal is relaxed with density functional theory in a plane-wave PAW code, using PBEsol, a GGA functional, with spin. DFT starts from a learned potential's guess (PET-MAD or PET-OMat) where that lies near the starting structure, and from the starting structure too where the guess goes far. A few collinear magnetic orders are tried wherever a moment survives, and the relaxation keeps the starting symmetry unless such an order lowers it. All this is at 0 K, for perfectly ordered crystals, without zero-point energy, spin–orbit coupling, a Hubbard U or long-range dispersion forces."}, "values": {"volume_Å3_per_atom": 21.88, "density_g_per_cm3": 7.48, "formation_energy_eV_per_atom": 0.064, "band_gap_eV": 0.06, "least_direct_gap_eV": 0.29, "magnetic_order": "antiferromagnetic", "net_spin_moment_μB_per_formula_unit": 0.0, "largest_atomic_spin_moment_μB": 2.42}, "structure": {"cell": {"a": 5.96, "b": 6.792, "c": 3.244}, "sites": [["Cr", "2a", 0, 0, 0], ["Sb", "4g", 0.1832, 0.3615, 0]], "relaxed_in": "PBEsol", "starting_structure": "a measured one from the Crystallography Open Database", "before_relaxation": {"space_group": "Pnnm", "cell": {"a": 6.027, "b": 6.874, "c": 3.272}, "sites": [["Cr", "2a", 0, 0, 0], ["Sb", "4g", 0.1764, 0.3638, 0]]}}, "measured": ["Measured at an unlisted temperature: a = 6.027 Å, b = 6.874 Å and c = 3.272 Å (Acta Chemica Scandinavica A 33, 469, 1979; COD 9012573). The relaxed volume is 3.1% smaller. In the measured cell, the relaxed fractional coordinates put every atom within 0.05 Å of its measured place."], "notes_on_the_results": {"notes": ["Relaxed CrSb₂: space group Pnnm, 6 atoms in the primitive cell, 21.88 Å³ per atom, 7.48 g/cm³", "Neighbours: Cr has 6 Sb (4 at 2.66 and 2 at 2.69 Å) and 2 Cr at 3.24 Å. Sb has 3 Cr (2 at 2.66 and 1 at 2.69 Å) and 1 Sb at 2.88 Å.", "Formation energy: 0.064 eV per atom, from bcc Cr (space group Im-3m) and rhombohedral Sb (space group R-3m).", "Magnetism: antiferromagnetic, with no net moment. Spins are opposed in all of the Cr–Cr pairs at 3.24 Å. The spins form alternating (011) layers, 2.9 Å apart. The moments within atomic spheres, whose radii are about 0.4 of each atom's shortest bond and so grow with it, are Cr ±2.42, Sb ±0.04 μB.", "This is the lowest state found from 20 collinear starts. On the structure relaxed from parallel spins, rougher runs with fewer k-points give the states these energies in meV per Cr, by the share of Cr–Cr pairs that are opposed: this order (all at 3.15 Å, none at 6.03 Å and all at 6.76 Å), −105; all at 3.15 Å, none at 6.03 Å and half at 6.76 Å, −98; all at 3.15 Å, half at 6.03 Å and all at 6.76 Å, −98; all at 3.15 Å, half at 6.03 Å and half at 6.76 Å, −96; parallel, 0. With each relaxed and with the full k-points, this state lies 135 meV per Cr below parallel spins. The list leaves out further states, from −94 up.", "This order strains the crystal by up to 0.6% and shifts atoms by up to 0.01 Å, which is averaged out in the structure above.", "Band gap (PBEsol): 0.06 eV, indirect. The least direct gap is 0.29 eV. That is in the zone of the magnetic cell, which is twice as large as the crystal's primitive cell and folds its bands."]}, "run_times": {"this_calculation": ["PBEsol single point, 27 runs: from 4 s (6 atoms, 270 k-points, light settings) to 1.9 min (12 atoms, 144 k-points, spin-polarised, light settings) on 4 vCPUs, summing to 16 min.", "PBEsol single point, 10 runs (spin-polarised): from 16 s (24 atoms, 4×4×4 k-mesh, light settings) to 2.5 min (24 atoms, 320 k-points) on 16 vCPUs, summing to 8.9 min.", "PBEsol relaxation, 10 runs (spin-polarised): from 11 s (6 atoms, 288 k-points, 4 steps) to 11 min (24 atoms, 80 k-points, 6 steps) on 16 vCPUs, summing to 25 min.", "PBEsol single point with band energies, 4 runs (12 atoms, 640 k-points, spin-polarised): from 22 s (bands at 57 k-points) to 2.1 min (bands at 164 k-points) on 16 vCPUs, summing to 3.4 min.", "Together these used 11 vCPU-hours."]}}